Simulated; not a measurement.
{"formula": "Ag3IrBr2F6", "space_group": "C2/m", "property": "band gap", "method": {"name": "HSE06, without phonons or spin–orbit coupling", "program": "dft", "known_error": "In our one test on a magnet of a 4d or 5d metal HSE06's gap was about 2 eV wider than the measured one, and in 44 magnetic insulators of 3d metals it missed by 0.7 eV on average."}, "notes": ["Whether the gap is direct is judged in the zone of the magnetic cell, which is twice as large as the crystal's primitive cell and folds its bands.", "HSE06 with spin–orbit coupling isn't set up here for magnets.", "Spin–orbit coupling, which is left out, may change this gap.", "An atomic sphere holds only a third to three quarters of a 4d or 5d ion's spin.", "The remaining notes are on the crystal's structure and ground state.", "The magnetic orders were compared without spin–orbit coupling, which is strong on Ir, and can change which is lowest.", "r²SCAN can choose the wrong magnetic order, or give one to a crystal that really has none."], "values": {"band_gap_eV": 0.39, "gap_type": "indirect", "least_direct_gap_eV": 0.44, "band_gap_with_spin_orbit_eV": null, "sizes_of_the_largest_moments_within_atomic_spheres_μB": {"Ir": 0.84, "F": 0.13}}, "structure": {"cell": {"a": 13.439, "b": 6.741, "c": 4.721, "beta": 88.87}, "sites": [["Ag", "2a", 0, 0, 0], ["Ag", "4f", 0.25, 0.25, 0.5], ["Ir", "2d", 0, 0.5, 0.5], ["Br", "4i", 0.1883, 0, 0.1323], ["F", "4i", 0.3862, 0, 0.739], ["F", "8j", 0.0653, 0.2925, 0.7076]], "relaxed_in": "r²SCAN", "starting_structure": "a calculated one from the Alexandria database"}, "ground_state": {"method": "r²SCAN", "program": "dft", "energy_above_hull_meV_per_atom": 0, "band_gap_eV": 0.06, "band_gap_with_spin_orbit_eV": 0.0, "magnetic_order": "antiferromagnetic"}, "run_times": {"this_property": ["HSE06 single point with band energies, 2 runs (24 atoms, 24 k-points, spin-polarised): 84 s (bands at 7 k-points) and 2.8 min (bands at 5 k-points) on 16 vCPUs.", "HSE06 single point with band energies (24 atoms, 24 k-points, bands at 5 k-points, spin-polarised): 2.7 min on 32 vCPUs (Intel Xeon).", "PBEsol+U single point, 6 runs (24 atoms, 9 k-points, spin-polarised): 21 to 36 s each on 4 vCPUs (Intel Xeon), summing to 2.9 min.", "PBEsol+U search for the lowest filling of the orbitals (24 atoms, 9 k-points, spin-polarised, light settings): 3.4 min on 4 vCPUs (Intel Xeon).", "Together these used 3.0 vCPU-hours."]}}